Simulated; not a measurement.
{"formula": "KMgP", "space_group": "P4/nmm", "property": "orbital make-up of the electronic states", "method": {"name": "r²SCAN, with Löwdin's projections of the states", "program": "our DFT code", "known_error": "In our tests on 61 crystals, our DFT code and VASP agreed within 0.05 eV on a centre and 1 point on a share nine times in ten, but another choice of orbitals often changes a share by 10 to 60% of itself, and typically moves a centre by 0.1 eV, or by 0.3 for an early metal's d and 0.7 for a metal's p."}, "notes": ["Our DFT code projects the states on free atoms' orbitals, made orthogonal by Löwdin's method, and our own script averages over energy, so counts and shares are approximate.", "A shell's centre is the mean energy of the middle 80% of its filled states, over all its element's atoms, and its marks are the means around their 10% and 90% points. Its count includes its share of the bonds, so a formally empty shell has one too.", "Energies are from the valence-band top, and states are counted down to −17 eV. A shell may have gaps between its marks, so its centre is a mean and needn't be a level. Weight in a distant band can pull a mark far out, and the centre too.", "The shares of the highest filled and the lowest empty state are means over any states that are degenerate with them. Those within 0.3 eV can differ, since a flatter band nearby can outweigh that state.", "The remaining notes are on the crystal's structure and ground state.", "The gap in r²SCAN is typically 20 to 30% too narrow, by our tests."], "caution": "Some of these results are doubtful; see the notes after them.", "values": {"filled_shells": {"K 3p": {"electrons_per_atom": 6.0, "centre_eV": -14.35, "lower_mark_eV": -14.5, "upper_mark_eV": -14.2}, "P 3p": {"electrons_per_atom": 5.0, "centre_eV": -1.32, "lower_mark_eV": -2.9, "upper_mark_eV": -0.3}}, "shares_within_0.3_eV_of_the_valence_band_top_percent": {"P 3p": 95, "the rest": 5}, "shares_within_0.3_eV_of_the_conduction_band_bottom_percent": {"P 3p": 4, "the rest": 96}, "shares_of_the_highest_filled_state_percent": {"P 3p": 97, "the rest": 3}, "shares_of_the_lowest_empty_state_percent": {"the rest": 100}}, "structure": {"origin_choice": 2, "cell": {"a": 4.448, "c": 7.562}, "sites": [["K", "2c", 0.25, 0.25, 0.3602], ["Mg", "2a", 0.75, 0.25, 0], ["P", "2c", 0.25, 0.25, 0.8151]], "relaxed_in": "r²SCAN", "starting_structure": "a calculated one from the Materials Project"}, "ground_state": {"method": "r²SCAN", "program": "our DFT code", "energy_above_hull_meV_per_atom": 0, "magnetic_order": "none"}, "notes_on_the_results": {"notes": ["The highest energy at which K 3p holds most of the states is −14.22 eV, and the next band begins 4.40 eV above that.", "The rest of the states lies in shells that aren't named, such as most elements' outer s, or in no orbital, as between the atoms. At the conduction-band bottom it is so large that the named shells are a poor description. Most metals' empty p shells aren't projected on, so their neighbours' counts and shares take in part of that weight."]}, "run_times": {"this_property": ["Our DFT code, r²SCAN single point with density of states (6 atoms, 144 k-points, 1,352-point k-mesh for the density of states): 15 s on 4 vCPUs (AMD EPYC)."]}}